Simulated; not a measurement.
{"formula": "LaGdO2Br2", "space_group": "P4mm", "property": "band gap", "method": {"name": "HSE06, without phonons or spin–orbit coupling", "program": "dft", "known_error": "In our tests on crystals other than halides to which it gave 4 to 6 eV, HSE06 missed 14 measured band gaps by 0.4 eV on average, nearly always too narrow, and 28 edges of absorption by as much, either way."}, "notes": ["Whether the gap is direct is judged in the zone of the magnetic cell, which is twice as large as the crystal's primitive cell and folds its bands.", "HSE06 with spin–orbit coupling isn't set up here for magnets.", "The remaining notes are on the crystal's structure and ground state.", "r²SCAN+rVV10 can choose the wrong magnetic order, or give one to a crystal that really has none."], "caution": "The crystal's structure or ground state is in some doubt; see the notes after the results.", "values": {"band_gap_eV": 5.37, "gap_type": "direct", "least_direct_gap_eV": 5.37, "band_gap_with_spin_orbit_eV": null}, "structure": {"cell": {"a": 4.017, "c": 7.664}, "sites": [["La", "1a", 0, 0, 0], ["Gd", "1b", 0.5, 0.5, 0.3076], ["O", "2c", 0.5, 0, 0.1641], ["Br", "1a", 0, 0, 0.5103], ["Br", "1b", 0.5, 0.5, 0.8005]], "relaxed_in": "r²SCAN+rVV10", "starting_structure": "a calculated one from the Materials Project"}, "ground_state": {"method": "r²SCAN+rVV10", "program": "dft", "energy_above_hull_meV_per_atom": 18, "band_gap_eV": 4.26, "magnetic_order": "antiferromagnetic"}, "notes_on_the_results": {"notes": ["The remaining notes are on the crystal's structure and ground state.", "The crystal's strongest bonds, judged by their lengths, formed layers before its relaxation, and now form a three-dimensional network."]}, "run_times": {"this_property": ["HSE06 single point with band energies (12 atoms, 32 k-points, bands at 1 k-point, spin-polarised): 46 s on 16 vCPUs (Intel Xeon)."]}}